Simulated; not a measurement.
{"formula": "Cu6FeGeS8", "space_group": "F-43m", "property": "relaxed structure and formation energy", "method": {"name": "r²SCAN", "program": "dft", "known_error": "On magnetic metals in our tests, it missed measured formation enthalpies by 0.08 eV per atom and volumes by 2% on average. Its competing phases and elements may have used any of our builds. Put on one zero, their energies agreed within 0.13 meV per atom in nine of ten, but about one magnetic run in fifty ended in another state."}, "notes": ["A learned potential took the relaxation's first steps, and DFT finished it. No distortion of lower symmetry was looked for, except any that an order of spins or orbitals brings, so the crystal may be unstable against one.", "The hull is built from a list of measured and predicted phases of these elements, in the same method. Most of those were relaxed by a learned potential and then loosely by DFT, which in a few left the potential's cell as it was.", "In our tests the cohesive energies of 22 transition metals missed by 0.4 eV per atom on average, and a compound carries its elements' errors in proportion.", "The states at the Fermi level are averaged over about 0.1 eV.", "A label such as S1 counts that element's sites, in the structure's order.", "Our list of phases has no other structure of this formula, so none was compared.", "The relaxed crystal is itself among the listed phases, one from the Materials Project.", "Without a U, r²SCAN can turn an insulating sulfide or selenide with moments into a metal, as r²SCAN did GaV₄S₈ in our tests, though most such metals had no gap in HSE06 either.", "r²SCAN can give a metal moments that are too large, or that the real one lacks, and can choose the wrong order."], "structure": {"cell": {"a": 10.447}, "sites": [["Cu", "24f", 0.2455, 0, 0], ["Fe", "4c", 0.25, 0.25, 0.25], ["Ge", "4d", 0.75, 0.75, 0.75], ["S", "16e", 0.1268, 0.1268, 0.1268], ["S", "16e", 0.6254, 0.6254, 0.6254]], "relaxed_in": "r²SCAN", "before_relaxation": {"source": "a calculated one from the Materials Project", "space_group": "F-43m", "cell": {"a": 10.483}, "sites": [["Cu", "24f", 0.2451, 0, 0], ["Fe", "4c", 0.25, 0.25, 0.25], ["Ge", "4d", 0.75, 0.75, 0.75], ["S", "16e", 0.1286, 0.1286, 0.1286], ["S", "16e", 0.6252, 0.6252, 0.6252]]}}, "values": {"formation_energy_eV_per_atom": -0.416, "energy_above_hull_meV_per_atom": 6, "cohesive_energy_eV_per_atom": 3.89, "band_gap_eV": 0.0, "states_at_fermi_level_per_eV_per_atom": 0.48, "unenhanced_sommerfeld_coefficient_mJ_per_K2_per_mol_of_atoms": 1.13, "density_g_per_cm3": 4.46, "volume_Å3_per_atom": 17.81, "magnetic_order": "ferromagnetic", "kind_of_order_is_decided_in_this_method": true, "net_moment_μB_per_formula_unit": 2.09, "dimensions_of_bonding": 3, "is_polar": false, "nearest_neighbours_Å": {"Fe–S": 2.23, "Cu–S": 2.25, "Ge–S": 2.25}, "neighbours": {"Cu": "4 S (2 at 2.25 and 2 at 2.29 Å) [CuS₄ tetrahedron]", "Fe": "4 S at 2.23 Å [FeS₄ tetrahedron]", "Ge": "4 S at 2.25 Å [GeS₄ tetrahedron]", "S1": "1 Fe at 2.23 Å and 3 Cu at 2.25 Å", "S2": "1 Ge at 2.25 Å and 3 Cu at 2.29 Å"}, "shortest_distances_of_other_pairs_Å": {"Cu–Cu": 3.63, "Cu–Fe": 3.69, "Cu–Ge": 3.69}, "lowest_mixture_of_other_formulas": [{"formula": "Cu3GeS4", "space_group": "I-42m", "share_of_atoms": 0.5, "formation_energy_eV_per_atom": -0.429, "structure_is_from": "Alexandria"}, {"formula": "CuFeS2", "space_group": "I-42d", "share_of_atoms": 0.25, "formation_energy_eV_per_atom": -0.539, "structure_is_from": "the Materials Project"}, {"formula": "CuS", "space_group": "R-3m", "share_of_atoms": 0.25, "formation_energy_eV_per_atom": -0.293, "structure_is_from": "our own calculations"}], "energy_above_that_mixture_meV_per_atom": 6}, "notes_on_the_results": {"notes": ["Through its 4 S, Cu shares corners with 8 Cu (Cu–S–Cu 108 to 110°), 2 Fe and 2 Ge. Through its 4 S, Fe shares corners with 12 Cu. Through its 4 S, Ge shares corners with 12 Cu.", "The formation energy is relative to fcc Cu, ferromagnetic bcc Fe, diamond Ge and orthorhombic S₈.", "The CuS in the mixture lies 8 meV per atom below a measured form, which is in space group P6_3/mmc (COD 9009723)."]}, "run_times": {"relaxation_and_ground_state": ["r²SCAN single point, 11 runs: from 11 s (16 atoms, 128 k-points, spin-polarised, light settings) to 1.9 min (32 atoms, 64 k-points, spin-polarised, light settings) on 4 vCPUs, summing to 4.9 min.", "r²SCAN single point, 4 runs (spin-polarised): from 4 s (32 atoms, 64 k-points, light settings) to 7 s (64 atoms, 121 k-points) on one H100 GPU, summing to 23 s.", "r²SCAN single point (16 atoms, 9×9×9 k-mesh, spin-polarised): 36 s on 16 vCPUs (AMD EPYC).", "r²SCAN relaxation (16 atoms, 5×5×5 k-mesh, spin-polarised, 5 steps): 43 s on 4 vCPUs (Intel Xeon 6975P-C).", "r²SCAN relaxation, 3 runs (spin-polarised): from 4 s (32 atoms, 64 k-points, 4 steps) to 6 s (64 atoms, 49 k-points, 4 steps) on one H100 GPU, summing to 16 s.", "r²SCAN relaxation (16 atoms, 9×9×9 k-mesh, spin-polarised, 2 steps): 73 s on 16 vCPUs (Intel Xeon).", "r²SCAN single point with band energies (16 atoms, 9×9×9 k-mesh, bands at 47 k-points, spin-polarised): 5 s on one H100 GPU.", "r²SCAN single point with band energies (16 atoms, 9×9×9 k-mesh, bands at 29 k-points, spin-polarised): 43 s on 16 vCPUs (Intel Xeon).", "r²SCAN single point with band energies (16 atoms, 9×9×9 k-mesh, bands at 10 k-points, spin-polarised): 2.0 min on 4 vCPUs (Intel Xeon Platinum 8488C).", "Together these used 71 vCPU-minutes and 44 s of an H100."]}}